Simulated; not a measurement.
{"step": "Al(N(CH3)2)Br2* → Al(N(CH3)2)Br* + Br*", "face": "Al₃Ti(110)", "about": "Part of a network of reactions for the thermal atomic layer deposition of Al3Ti on itself. The slab was cut from the crystal at rev-vdW-DF2's lattice (a = 3.833, c = 8.610 Å), and is 8.1 Å thick, with its lowest 57% of atoms held and Al outermost. In rev-vdW-DF2 it had the lowest surface energy of 23 endings of 9 low-index faces that aren't polar, each in its smallest cell, at chemical potentials midway between those of the film's equilibria with its two neighbouring solids. In rev-vdW-DF2's tests of this slab with Cl, CO and an adatom, a finer k-mesh than the energies' moved an energy of adsorption by up to 0.03 eV (1.9%), a wider cell (where the site was the same) by 0.007 eV (0.5%), and more held layers by 0.07 eV (4.5%), where the percentages are of those energies' mean size.", "method": "Plane-wave PAW DFT in our DFT code. rev-vdW-DF2 made the structures and vibrations, from starts that learned potentials proposed, and r²SCAN+rVV10, optB88-vdW and RPBE are single points on those structures. optB88-vdW is close kin to rev-vdW-DF2, so their agreement shows little, and RPBE has no dispersion, so it binds large fragments too weakly. A star marks what is adsorbed. Each fragment is alone in its cell on a clean face, where a film that grows is crowded and rough. Energies are electronic, with no zero-point energy unless they say so. The slab is Al66Ti18, with its lowest 48 atoms held, in a cell of 1.40 nm² by 25 Å, with a dipole correction. Its k-mesh is 2×2 shifted for structures and 3×3 shifted for energies, which are extrapolated from a Gaussian smearing of 0.2 eV. Each energy had a search for lower electronic states. rev-vdW-DF2's also tested for a magnet, and the other methods have spin only where it found one. Wavenumbers are with the slab held still, so by the reduced mass the stretch of a bond to one of its atoms is too low, by up to about half where that atom is much the lighter. Reactants and products are each at their lowest found, and apart, from runs that aren't among those timed here. Free molecules and solids were relaxed in rev-vdW-DF2 too, in cells and meshes of their own, and each method has one cutoff for them and the slab. Atoms count as bonded within 1.22 times the sum of their covalent radii plus 0.1 Å, and hollows of different stacking aren't told apart.", "search": "The learned potential PET-MAD began 18 scans and 40 guesses with the bonds half made, and refined the lowest, which it also tried at 24 other places. Another learned potential climbed from 32 copies of the lowest tops. DFT tried 3 of the lowest paths, and a lower one may exist. Moves between sites and conformers are taken to be faster than the step. One calculator jumped between all these structures, which is the likely cause of any warning on its trajectory's energy.", "known_errors": ["Against 15 barriers of small molecules on Ru, Rh, Ir and NiAl, derived from measurements (three are those of functionals that match molecular beams, one of them RPBE), the mean absolute error was 0.41 eV (46% of the mean size) in rev-vdW-DF2, 0.50 (55%) in r²SCAN+rVV10, 0.35 (39%) in optB88-vdW and 0.16 (18%) in RPBE. On average rev-vdW-DF2 put the 7 from the gas 0.56 eV (77%) too low, the 5 splittings on the surface 0.29 eV (31%) too low and the 3 recombinations 0.28 eV (22%) too high. In rev-vdW-DF2, 29 differences between them of over 0.2 eV (0.87 on average) were 58% off, and 86% had the right sign. So rev-vdW-DF2 missed our pass mark (0.2 eV and 25%, with differences under 50% off and 85% right in sign). RPBE met it. Trends between faces are barely tested. No measured case had a halogen, a precursor or a large ligand, or was on Mo or a silicide.", "In all 26 whole reactions that were checked against tabulated enthalpies (of metal halides, carbonyls and RuO₄), all four methods put the way from the gaseous precursor to the film too far uphill, by a mean 1.6 to 1.9 eV a molecule (47% to 57% of the mean size). Their spread doesn't show this error, and how it's shared among the steps is unknown.", "A random 162 steps were searched again on PET-MAD alone, about three times as hard and from another seed. In rev-vdW-DF2 its top was over 0.1 eV lower (about 14% of a typical barrier) in 24, and that much higher in 11. Only 10 of the lower ones were converged saddles that lead to the products, and those were at most 0.5 eV lower.", "As a test of the program alone, VASP made r²SCAN+rVV10 single points on the same structures for 1099 steps of smaller fragments without spin. Its barriers differed from our DFT code's by a mean 0.004 eV (0.6% of their mean size), and by at most 0.03."], "outcome": "The top is a saddle that was converged on DFT's forces, with a negative curvature along its mode. DFT relaxations from its two sides gave the structures before and after it. Those could stop at 0.05 eV/Å, so either may be a shelf and no true minimum.", "top_above_the_reactants_eV": {"rev-vdW-DF2": 0.16, "r²SCAN+rVV10": 0.18, "optB88-vdW": 0.16, "RPBE": 0.13, "range": "0.05 eV, 32% of their mean size (0.02 eV without RPBE)"}, "top_above_the_free_molecule_eV": {"rev-vdW-DF2": -2.41, "r²SCAN+rVV10": -2.5, "optB88-vdW": -2.41, "RPBE": -1.19, "range": "1.31 eV, 62% of their mean size (0.09 eV without RPBE)", "signs": "agree"}, "reaction_energy_eV": {"rev-vdW-DF2": 0.13, "r²SCAN+rVV10": 0.14, "optB88-vdW": 0.15, "RPBE": -0.01, "range": "0.16 eV, 149% of their mean size (0.02 eV without RPBE)", "signs": "too near zero to tell"}, "rates": {"about": "By transition-state theory, at kT/h over the highest in free energy of the top and the two sides, with no tunnelling, diffusion or count of equivalent paths. Where two fragments meet, a constant is per site, and is to be multiplied by both coverages. The adsorbate's atoms vibrate harmonically on a rigid slab, with imaginary modes and those under 50 cm⁻¹ raised to that, which understates the entropy of what is loosely bound.", "°C": [200, 300, 400], "forward": {"rev-vdW-DF2_zero_point_change_to_the_top_eV": -0.01, "rev-vdW-DF2_prefactor_over_the_top_at_300_°C_per_s": "3.1e+12", "log10_rate_constant_per_s": {"rev-vdW-DF2": [10.9, 11.2, 11.4], "r²SCAN+rVV10": [10.6, 11.0, 11.2], "optB88-vdW": [10.9, 11.2, 11.4], "RPBE": [11.2, 11.4, 11.6], "range": [0.6, 0.4, 0.4], "range_without_RPBE": [0.3, 0.2, 0.2]}}, "backward": {"rev-vdW-DF2_zero_point_change_to_the_top_eV": 0.0, "rev-vdW-DF2_prefactor_over_the_top_at_300_°C_per_s": "1.2e+12", "log10_rate_constant_per_s": {"rev-vdW-DF2": [11.8, 11.9, 11.9], "r²SCAN+rVV10": [11.6, 11.7, 11.8], "optB88-vdW": [11.9, 12.0, 12.0], "RPBE": [10.6, 10.9, 11.1], "range": [1.3, 1.1, 0.9], "range_without_RPBE": [0.3, 0.3, 0.2]}}, "from_the_gas": {"about": "Of an ideal gas that is trapped at every collision, and then either leaves or takes this step, on 15 sites a nm².", "collisions_per_site_and_s_at_10_Pa": [5300.0, 4800.0, 4500.0], "log10_chance_per_collision": {"rev-vdW-DF2": [0.0, 0.0, 0.0], "r²SCAN+rVV10": [0.0, 0.0, 0.0], "optB88-vdW": [0.0, 0.0, 0.0], "RPBE": [0.0, 0.0, 0.0], "range": [0.0, 0.0, 0.0], "range_without_RPBE": [0.0, 0.0, 0.0]}}}, "in_rev-vdW-DF2": {"apart": {"Al(N(CH3)2)Br2*": "Al to 4 Al and 1 Ti; Br to 1 Al; N to 1 Al", "Al(N(CH3)2)Br*": "Al to 4 Al and 1 Ti; N to 1 Al", "Br*": "Br to 2 Al"}, "along_the_path": {"before": {"eV_against_the_top_on_the_structures_mesh": -0.16, "parting_Al1–Br3_Å": 2.59, "bonded": "Al to 4 Al and 1 Ti; Br to 1 Al; N to 1 Al"}, "top": {"eV_against_the_top_on_the_structures_mesh": 0.0, "parting_Al1–Br3_Å": 3.27, "bonded": "Al to 4 Al and 1 Ti; Br to 1 Al; N to 1 Al"}, "after": {"eV_against_the_top_on_the_structures_mesh": -0.04, "parting_Al1–Br3_Å": 3.73, "bonded": "Al to 4 Al and 1 Ti; Br to 2 Al; N to 1 Al"}}, "at_the_top": {"bonds_to_the_slab_Å": {"Al1–Ti(s)": [2.65], "Al1–Al(s)": [2.76, 2.9, 2.92, 3.06], "Br3–Al(s)": [2.47], "N8–Al(s)": [2.03]}, "own_bonds_Å": {"Al1–Br2": 2.34, "Al1–N8": 1.98, "C4–N8": 1.48, "N8–C9": 1.48}, "bader_charge_e": -1.31, "bader_charges_e": {"Al1": 1.1, "Br2": -0.78, "Br3": -0.76, "C4": 0.29, "N8": -1.51, "C9": 0.29}, "work_function_eV": {"clean": 4.3, "with_it": 4.38}, "d_band_centre_of_the_bonded_atoms_when_clean_eV": 1.23, "largest_move_of_a_slab_atom_Å": 0.19, "wavenumbers_cm-1": "37i 34 37 50 80 105 130 139 158 190 195 238 268 289 345 374 451 499 879 1017 1073 1086 1136 1203 1385 1411 1414 1433 1435 1450 2896 2900 2956 2962 2978 3011", "structure_Å": "Al1 0.00 0.00 1.38; Br2 1.42 0.76 3.07; Br3 -2.11 2.29 2.37; C4 -0.29 -2.45 2.89; H5 -0.83 -3.40 3.00; H6 0.68 -2.67 2.41; H7 -0.08 -2.03 3.89; N8 -1.08 -1.49 2.08; C9 -2.34 -1.21 2.81; H10 -2.13 -0.74 3.78; H11 -2.90 -2.15 2.99; H12 -2.97 -0.52 2.23; Ti(s) 0.11 0.13 -1.27; Al(s) -1.33 -2.10 0.16; Al(s) 1.50 2.28 -0.01; Al(s) 1.49 -2.01 -0.10; Al(s) -1.24 2.29 0.05"}}, "notes": ["No barrier was sought between the gas and its adsorbed state."], "run_times": ["a search for a fragment's poses with the learned potential PET-MAD (96 atoms): 1,128 s on 16 vCPUs (Intel Xeon).", "a search for a step's saddles with the learned potential PET-MAD (96 atoms): 621 s on 16 vCPUs (AMD EPYC).", "rev-vdW-DF2 search for a saddle and its ends in our DFT code, with the learned potential PET-MAD choosing the steps, 2 runs (96 atoms): 325 to 526 s each on 16 vCPUs (AMD EPYC, Intel Xeon).", "rev-vdW-DF2 relaxation of a slab in our DFT code (84 atoms): 22 s on 16 vCPUs (AMD EPYC).", "rev-vdW-DF2 single point on a slab in our DFT code, with a search for lower electronic states, 3 runs (84 to 96 atoms): 16 to 228 s each on 16 vCPUs (AMD EPYC).", "r²SCAN+rVV10 single point on a slab in our DFT code, with a search for lower electronic states, 2 runs (84 to 96 atoms): 87 to 242 s each on 16 vCPUs (AMD EPYC, Intel Xeon).", "optB88-vdW single point on a slab in our DFT code, with a search for lower electronic states, 2 runs (84 to 96 atoms): 23 to 133 s each on 16 vCPUs (AMD EPYC, Intel Xeon).", "RPBE single point on a slab in our DFT code, with a search for lower electronic states, 2 runs (84 to 96 atoms): 21 to 101 s each on 16 vCPUs (AMD EPYC, Intel Xeon).", "searches for saddles and their ends with a learned potential, and not DFT (96 atoms): 40 s on one shared H100.", "rev-vdW-DF2 force constants of an adsorbate by finite differences in our DFT code, 2 runs (96 atoms): 356 to 521 s each on 16 vCPUs (AMD EPYC)."]}